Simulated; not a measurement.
{"formula": "CaBi2Ta2O9", "space_group": "Cmc2_1", "property": "Raman spectrum", "method": {"name": "harmonic modes at Γ, from force constants, Born charges and Raman tensors by perturbation theory in r²SCAN, with Placzek's formula for a powder's areas at 532 nm and 300 K, off resonance", "program": "The DFT code, with our own scripts for the modes, their symmetries and their areas", "known_error": "In our tests on 40 insulators, half of 110 measured Raman lines were met within 1.4%, and nine in ten within 7%; the line of largest area was the one that is measured strongest in 8 of 10 crystals (whose spectra we took from memory), and no efficiency was set against a measured one."}, "notes": ["Strongest means of largest area. Widths aren't calculated, and a narrow line may stand taller.", "Only a few kinds of bond are examined in naming a mode's motion, so it may also stretch others.", "Polar modes are given at their transverse frequencies, with only the Raman area that is scattered within about 15 cm⁻¹ of those. Their longitudinal and oblique waves scatter at other frequencies, and are left out of the lines, the total and the shares.", "The vibrations are calculated without spin–orbit coupling, which can shift them with such heavy atoms.", "Stability away from Γ wasn't calculated.", "The remaining notes are on the crystal's structure and ground state.", "With spin–orbit coupling a gap in r²SCAN is usually too narrow, so it needn't be nearer the real one than the gap without."], "caution": "Some of these results are doubtful; see the notes after them.", "structure": {"cell": {"a": 25.101, "b": 5.435, "c": 5.491}, "sites": [["Ca", "4a", 0, 0.2447, 0], ["Bi", "8b", 0.1989, 0.2213, 0.0418], ["Ta", "8b", 0.0815, 0.2525, 0.4659], ["O", "4a", 0, 0.3274, 0.4297], ["O", "8b", 0.0615, 0.0371, 0.7342], ["O", "8b", 0.0858, 0.4483, 0.1515], ["O", "8b", 0.1543, 0.1722, 0.4522], ["O", "8b", 0.251, 0.484, 0.2635]], "relaxed_in": "r²SCAN", "starting_structure": "a measured one from the Crystallography Open Database"}, "values": {"lines_allowed_by_symmetry": 81, "strongest_line_cm-1": 786, "strongest_line_percent_of_area": 8, "strongest_line_efficiency_1e-9_per_cm_per_sr": 160, "total_efficiency_1e-9_per_cm_per_sr": 1900, "lines": [{"frequency_cm-1": 40, "symmetry": "A1", "area_percent_of_strongest": null, "kinetic_energy_and_motion": "Bi 54%, Ta 32%"}, {"frequency_cm-1": 43, "symmetry": "B2", "area_percent_of_strongest": null, "kinetic_energy_and_motion": "Bi 63%, Ta 26%"}, {"frequency_cm-1": 51, "symmetry": "A2", "area_percent_of_strongest": 4, "kinetic_energy_and_motion": "Bi 91%"}, {"frequency_cm-1": 56, "symmetry": "B1", "area_percent_of_strongest": 14, "kinetic_energy_and_motion": "Bi 70%, Ta 16%"}, {"frequency_cm-1": 72, "symmetry": "B1", "area_percent_of_strongest": 19, "kinetic_energy_and_motion": "Bi 64%, Ta 24%"}, {"frequency_cm-1": 74, "symmetry": "A2", "area_percent_of_strongest": 16, "kinetic_energy_and_motion": "Bi 64%, Ta 34%"}, {"frequency_cm-1": 74, "symmetry": "B2", "area_percent_of_strongest": 38, "kinetic_energy_and_motion": "Bi 76%"}, {"frequency_cm-1": 82, "symmetry": "A2", "area_percent_of_strongest": 2, "kinetic_energy_and_motion": "Ta 65%, Bi 28%"}, {"frequency_cm-1": 86, "symmetry": "B1", "area_percent_of_strongest": 16, "kinetic_energy_and_motion": "Ta 72%"}, {"frequency_cm-1": 90, "symmetry": "A1", "area_percent_of_strongest": 65, "kinetic_energy_and_motion": "Bi 90%"}, {"frequency_cm-1": 107, "symmetry": "A2", "area_percent_of_strongest": 3, "kinetic_energy_and_motion": "Bi 96%"}, {"frequency_cm-1": 120, "symmetry": "A1", "area_percent_of_strongest": 17, "kinetic_energy_and_motion": "Bi 40%, O 30%, Ta 30%"}, {"frequency_cm-1": 135, "symmetry": "A2", "area_percent_of_strongest": 13, "kinetic_energy_and_motion": "Ta 80%"}, {"frequency_cm-1": 141, "symmetry": "A1", "area_percent_of_strongest": 22, "kinetic_energy_and_motion": "O 44%, Ta 42%"}, {"frequency_cm-1": 145, "symmetry": "B2", "area_percent_of_strongest": 6, "kinetic_energy_and_motion": "Bi 34%, O 33%, Ta 24%"}, {"frequency_cm-1": 150, "symmetry": "B1", "area_percent_of_strongest": 7, "kinetic_energy_and_motion": "Bi 68%, O 17%, Ta 15%"}, {"frequency_cm-1": 153, "symmetry": "A1", "area_percent_of_strongest": 19, "kinetic_energy_and_motion": "Ta 38%, O 38%, Bi 18%"}, {"frequency_cm-1": 157, "symmetry": "B2", "area_percent_of_strongest": 10, "kinetic_energy_and_motion": "Bi 35%, Ta 31%, O 18%"}, {"frequency_cm-1": 158, "symmetry": "B1", "area_percent_of_strongest": 15, "kinetic_energy_and_motion": "O 64%, Bi 19%, Ta 17%"}, {"frequency_cm-1": 168, "symmetry": "B2", "area_percent_of_strongest": 18, "kinetic_energy_and_motion": "O 58%, Ta 23%"}, {"frequency_cm-1": 172, "symmetry": "A1", "area_percent_of_strongest": 19, "kinetic_energy_and_motion": "O 60%, Ca 17%, Ta 15%"}, {"frequency_cm-1": 173, "symmetry": "A2", "area_percent_of_strongest": 3, "kinetic_energy_and_motion": "O 58%, Ta 30%"}, {"frequency_cm-1": 179, "symmetry": "B1", "area_percent_of_strongest": 37, "kinetic_energy_and_motion": "O 75%, Ta 16%"}, {"frequency_cm-1": 180, "symmetry": "B2", "area_percent_of_strongest": 21, "kinetic_energy_and_motion": "Ta 42%, O 25%, Bi 19%"}, {"frequency_cm-1": 187, "symmetry": "A1", "area_percent_of_strongest": 67, "kinetic_energy_and_motion": "O 54%, Ca 21%, Ta 17%"}, {"frequency_cm-1": 199, "symmetry": "A1", "area_percent_of_strongest": 28, "kinetic_energy_and_motion": "Ca 54%, O 31%"}, {"frequency_cm-1": 199, "symmetry": "A2", "area_percent_of_strongest": 6, "kinetic_energy_and_motion": "Ca 81%"}, {"frequency_cm-1": 202, "symmetry": "B2", "area_percent_of_strongest": 22, "kinetic_energy_and_motion": "Ca 53%, Ta 33%"}, {"frequency_cm-1": 217, "symmetry": "B2", "area_percent_of_strongest": 15, "kinetic_energy_and_motion": "O 71%, Ca 15%"}, {"frequency_cm-1": 220, "symmetry": "A1", "area_percent_of_strongest": 52, "kinetic_energy_and_motion": "O 78%"}, {"frequency_cm-1": 224, "symmetry": "B1", "area_percent_of_strongest": 25, "kinetic_energy_and_motion": "O 75%, Ca 20%"}, {"frequency_cm-1": 227, "symmetry": "A1", "area_percent_of_strongest": 8, "kinetic_energy_and_motion": "O 76%, Bi 19%"}, {"frequency_cm-1": 233, "symmetry": "B1", "area_percent_of_strongest": 55, "kinetic_energy_and_motion": "O 58%, Ca 35%"}, {"frequency_cm-1": 233, "symmetry": "A2", "area_percent_of_strongest": 50, "kinetic_energy_and_motion": "O 81%, Ta 15%"}, {"frequency_cm-1": 243, "symmetry": "B1", "area_percent_of_strongest": 3, "kinetic_energy_and_motion": "O 51%, Ta 25%, Ca 24%"}, {"frequency_cm-1": 250, "symmetry": "A2", "area_percent_of_strongest": 19, "kinetic_energy_and_motion": "O 89%"}, {"frequency_cm-1": 251, "symmetry": "B2", "area_percent_of_strongest": 5, "kinetic_energy_and_motion": "O 51%, Ca 40%"}, {"frequency_cm-1": 260, "symmetry": "A1", "area_percent_of_strongest": 8, "kinetic_energy_and_motion": "O 60%, Ca 39%"}, {"frequency_cm-1": 261, "symmetry": "B2", "area_percent_of_strongest": 3, "kinetic_energy_and_motion": "O 78%, Ca 16%"}, {"frequency_cm-1": 262, "symmetry": "B1", "area_percent_of_strongest": 2, "kinetic_energy_and_motion": "O 92%"}, {"frequency_cm-1": 268, "symmetry": "A2", "area_percent_of_strongest": 1, "kinetic_energy_and_motion": "O 80%, Ta 20%"}, {"frequency_cm-1": 272, "symmetry": "B2", "area_percent_of_strongest": 5, "kinetic_energy_and_motion": "O 86%"}, {"frequency_cm-1": 286, "symmetry": "B1", "area_percent_of_strongest": 11, "kinetic_energy_and_motion": "O 57%, Ta 39%"}, {"frequency_cm-1": 292, "symmetry": "A1", "area_percent_of_strongest": 31, "kinetic_energy_and_motion": "O 70%, Ta 18%"}, {"frequency_cm-1": 308, "symmetry": "A2", "area_percent_of_strongest": 18, "kinetic_energy_and_motion": "O 72%, Ta 22%"}, {"frequency_cm-1": 318, "symmetry": "A1", "area_percent_of_strongest": 2, "kinetic_energy_and_motion": "O 70%, Ta 19%"}, {"frequency_cm-1": 320, "symmetry": "A2", "area_percent_of_strongest": "<1", "kinetic_energy_and_motion": "O 94%"}, {"frequency_cm-1": 322, "symmetry": "B2", "area_percent_of_strongest": 2, "kinetic_energy_and_motion": "O 61%, Ta 31%"}, {"frequency_cm-1": 328, "symmetry": "B1", "area_percent_of_strongest": 2, "kinetic_energy_and_motion": "O 78%, Ta 18%"}, {"frequency_cm-1": 328, "symmetry": "A1", "area_percent_of_strongest": 30, "kinetic_energy_and_motion": "O 91%"}, {"frequency_cm-1": 340, "symmetry": "B2", "area_percent_of_strongest": 14, "kinetic_energy_and_motion": "O 91%"}, {"frequency_cm-1": 348, "symmetry": "B2", "area_percent_of_strongest": 2, "kinetic_energy_and_motion": "O 92%"}, {"frequency_cm-1": 358, "symmetry": "A1", "area_percent_of_strongest": 23, "kinetic_energy_and_motion": "O 94%"}, {"frequency_cm-1": 365, "symmetry": "A2", "area_percent_of_strongest": "<1", "kinetic_energy_and_motion": "O 99%"}, {"frequency_cm-1": 383, "symmetry": "A1", "area_percent_of_strongest": 24, "kinetic_energy_and_motion": "O 97%"}, {"frequency_cm-1": 385, "symmetry": "B1", "area_percent_of_strongest": 10, "kinetic_energy_and_motion": "O 97%"}, {"frequency_cm-1": 433, "symmetry": "B2", "area_percent_of_strongest": 5, "kinetic_energy_and_motion": "O 99%"}, {"frequency_cm-1": 441, "symmetry": "A1", "area_percent_of_strongest": 6, "kinetic_energy_and_motion": "O 92%"}, {"frequency_cm-1": 445, "symmetry": "A2", "area_percent_of_strongest": "<1", "kinetic_energy_and_motion": "O 100%"}, {"frequency_cm-1": 452, "symmetry": "B1", "area_percent_of_strongest": 3, "kinetic_energy_and_motion": "O 96%"}, {"frequency_cm-1": 456, "symmetry": "B2", "area_percent_of_strongest": 4, "kinetic_energy_and_motion": "O 98%"}, {"frequency_cm-1": 458, "symmetry": "A2", "area_percent_of_strongest": 2, "kinetic_energy_and_motion": "O 100%"}, {"frequency_cm-1": 463, "symmetry": "A1", "area_percent_of_strongest": 8, "kinetic_energy_and_motion": "O 96%"}, {"frequency_cm-1": 471, "symmetry": "B2", "area_percent_of_strongest": 4, "kinetic_energy_and_motion": "O 99%"}, {"frequency_cm-1": 488, "symmetry": "A2", "area_percent_of_strongest": 5, "kinetic_energy_and_motion": "O 98%; stretches Ta–O"}, {"frequency_cm-1": 504, "symmetry": "B1", "area_percent_of_strongest": "<1", "kinetic_energy_and_motion": "O 99%"}, {"frequency_cm-1": 530, "symmetry": "B2", "area_percent_of_strongest": 2, "kinetic_energy_and_motion": "O 97%"}, {"frequency_cm-1": 557, "symmetry": "A2", "area_percent_of_strongest": "<1", "kinetic_energy_and_motion": "O 98%"}, {"frequency_cm-1": 568, "symmetry": "B1", "area_percent_of_strongest": 10, "kinetic_energy_and_motion": "O 99%; stretches Ta–O"}, {"frequency_cm-1": 576, "symmetry": "A2", "area_percent_of_strongest": 13, "kinetic_energy_and_motion": "O 99%; stretches Ta–O"}, {"frequency_cm-1": 590, "symmetry": "A1", "area_percent_of_strongest": 48, "kinetic_energy_and_motion": "O 99%; stretches Ta–O"}, {"frequency_cm-1": 593, "symmetry": "B2", "area_percent_of_strongest": 20, "kinetic_energy_and_motion": "O 99%; stretches Ta–O"}, {"frequency_cm-1": 630, "symmetry": "B1", "area_percent_of_strongest": 5, "kinetic_energy_and_motion": "O 94%; stretches Ta–O"}, {"frequency_cm-1": 640, "symmetry": "B2", "area_percent_of_strongest": 4, "kinetic_energy_and_motion": "O 95%; stretches Ta–O"}, {"frequency_cm-1": 642, "symmetry": "A2", "area_percent_of_strongest": 1, "kinetic_energy_and_motion": "O 95%; stretches Ta–O"}, {"frequency_cm-1": 651, "symmetry": "B1", "area_percent_of_strongest": "<1", "kinetic_energy_and_motion": "O 97%; stretches Ta–O"}, {"frequency_cm-1": 657, "symmetry": "A1", "area_percent_of_strongest": 6, "kinetic_energy_and_motion": "O 97%; stretches Ta–O"}, {"frequency_cm-1": 766, "symmetry": "B1", "area_percent_of_strongest": 6, "kinetic_energy_and_motion": "O 98%; stretches Ta–O"}, {"frequency_cm-1": 786, "symmetry": "A1", "area_percent_of_strongest": 100, "kinetic_energy_and_motion": "O 93%; stretches Ta–O"}, {"frequency_cm-1": 899, "symmetry": "B2", "area_percent_of_strongest": "<1", "kinetic_energy_and_motion": "O 100%; stretches Ta–O"}, {"frequency_cm-1": 902, "symmetry": "A2", "area_percent_of_strongest": "<1", "kinetic_energy_and_motion": "O 100%; stretches Ta–O"}], "optical_modes_by_where_symmetry_allows_them": {"Raman": "20A2", "Raman and infrared": "21A1 + 19B1 + 21B2"}, "mean_electronic_permittivity": 5.19}, "ground_state": {"method": "r²SCAN", "program": "dft", "energy_above_hull_meV_per_atom": 0, "magnetic_order": "none"}, "notes_on_the_results": {"notes": ["Its lines under 50 cm⁻¹ aren't counted among the strongest, in the shares or in the efficiencies. They lie close to the laser's own line, and their areas go nearly as the inverse square of an unsure frequency. As calculated, and in percent of the strongest line above 50 cm⁻¹, those areas are 48 at 40 and 40 at 43 cm⁻¹.", "The line at 187 cm⁻¹ is 67% as strong as the strongest, so the calculation's error could make them change places.", "In the vibration at 786 cm⁻¹, with the largest move of an atom taken as 0.1 Å, the first-order changes of length include −0.01 to +0.11 Å for Ta–O (1.88 to 2.10 Å long, and changing most at 1.88) and −0.07 to 0.00 Å for Bi–O (2.17 to 2.57 Å long, and changing most at 2.46).", "For the three strongest lines above 50 cm⁻¹, the sites with at least 15% of the kinetic energy are: O4 (92%) in the A1 line at 786 cm⁻¹; Ca (21%), O4 (20%) and Ta (17%) in the A1 line at 187 cm⁻¹; Bi (90%) in the A1 line at 90 cm⁻¹. An element's sites are numbered in the structure's order.", "The remaining notes are on the crystal's structure and ground state.", "Learned potentials relaxed some other structures of this formula and put them higher, and DFT didn't calculate them, so one may still be lower.", "Without spin–orbit coupling, a wide gap in r²SCAN of an oxide of Bi is typically within about 10% of the measured edge of absorption."]}, "run_times": {"this_property": ["r²SCAN DFPT Γ-point phonons, permittivity and Born charges with their ground state (28 atoms, 36 k-points, further k-points of its own for the field's response): 5.5 min on 4 vCPUs (Intel Xeon 6975P-C).", "r²SCAN DFPT Γ-point phonons with their ground state (28 atoms, 100 k-points): 2.7 min on 16 vCPUs (AMD EPYC).", "r²SCAN DFPT Raman tensors and χ⁽²⁾ with their ground state (28 atoms, 3×3×3 k-mesh, 4×4×4 k-mesh for the density and further k-points of its own for the field's response): 3.8 min on 16 vCPUs (AMD EPYC).", "Together these used 2.1 vCPU-hours."]}}